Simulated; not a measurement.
{"formula": "GaAlTe3", "space_group": "Cc", "property": "point defect", "of": {"defect": "Si on Al's site"}, "method": {"name": "HSE06 supercell at one k-point, with the atoms held where r²SCAN+rVV10 left them after a search in PBEsol, and corrected for its size", "program": "VASP 6.6.1, with our DFT code for the band gap and the permittivities, and pydefect 0.10.1 for the correction"}, "notes": ["Charges from +1 to −1 were calculated, in a supercell of 50 atoms whose images lie 11.7 Å apart. There, at one mean-value k-point, away from Γ, VASP relaxed twelve defect structures with PBEsol, and then, with r²SCAN+rVV10, the best at each charge that the defect held. A relaxation stops, often at its first step in the second functional, once it is predicted to gain under 4 meV more in the first or 8 meV in the second, and that gain is counted. One that runs out of steps may have up to 50 meV left. The size correction (after Kumagai and Oba) uses a static permittivity of 10.7 to 13.4 by axis.", "Only the nearest neighbours are listed, so longer bonds may be left out.", "The remaining notes are on the crystal's structure and ground state.", "Without spin–orbit coupling, a narrow gap in r²SCAN+rVV10 of a compound of Sb, Te, Hg or Tl can be too wide as well as too narrow.", "With spin–orbit coupling a gap in r²SCAN+rVV10 is usually too narrow, so it needn't be nearer the real one than the gap without."], "structure": {"cell": {"a": 7.243, "b": 12.686, "c": 7.218, "beta": 108.55}, "sites": [["Ga", "4a", 0, 0.2505, 0], ["Al", "4a", 0.0284, 0.0866, 0.5042], ["Te", "4a", 0.3623, 0.4225, 0.6183], ["Te", "4a", 0.3894, 0.2375, 0.1119], ["Te", "4a", 0.3994, 0.083, 0.6456]], "relaxed_in": "r²SCAN+rVV10", "starting_structure": "a calculated one, made by putting other elements into a structure from the Materials Project or the Crystallography Open Database and relaxing it with the learned potential PET-OMat"}, "values": {"host_band_gap_eV": 1.4, "stable_charges": [1, -1], "transition_levels": [{"charges": "+1/-1", "above_valence_band_eV": 1.08, "below_conduction_band_eV": 0.33}]}, "ground_state": {"method": "r²SCAN+rVV10", "program": "our DFT code", "energy_above_hull_meV_per_atom": 2, "magnetic_order": "none"}, "notes_on_the_results": {"notes": ["VASP then ran HSE06 on three of the defect's structures and on the perfect cell, with the atoms held. Those are the states that were stable in r²SCAN or might become so, and the hybrid hasn't tested any other charge. The valence-band top is the perfect cell's highest level, moved by r²SCAN's step from its k-point to the true top, and the gap of 1.4 eV is HSE06's by our DFT code. These values leave out spin–orbit coupling, which narrows the ground state's gap by 0.15 eV.", "As the Fermi level rises through the gap, the defect's charge goes from +1 to −1. (+1/−1) lies 1.08 eV above the valence-band top and 0.33 eV below the conduction-band bottom. It takes more than one electron at once (negative U), and there the charge 0 lies 0.15 eV higher.", "Counting from the valence-band top, the study from r²SCAN+rVV10's energies, in the same gap, has (+1/−1) at 1.02 eV.", "At a charge of +1, it has 4 Te at 2.47 to 2.60 Å, where Al had 4 Te at 2.55 to 2.66 Å. At a charge of −1, it has 3 Te at 2.56 to 2.75 Å and 1 Al at 2.89 Å, where Al had 4 Te at 2.55 to 2.66 Å (of which 1 Te is now 4.37 Å away), and lies 1.9 Å off the site."], "on_the_method": {"known_error": "Twenty donors' levels were 0.13 eV from measured ones on average, but the eight deeper than 0.1 eV were 0.3 off and the worst 1.2."}}, "run_times": {"this_property": ["Our DFT code, r²SCAN single point, 2 runs (10 atoms): 13 s (36 k-points) and 28 s (5×5×5 k-mesh) on 4 vCPUs.", "Our DFT code, r²SCAN single point with band energies (10 atoms, 36 k-points, bands at 79 k-points): 13 s on 16 vCPUs (AMD EPYC).", "Our DFT code, r²SCAN single point with band energies, 3 runs (10 atoms, 36 k-points): from 18 s (bands at 10 k-points) to 29 s (bands at 45 k-points) on 4 vCPUs (AMD EPYC), summing to 69 s.", "Our DFT code, HSE06 single point with band energies (10 atoms, 60 k-points, bands at 4 k-points): 3.8 min on 16 vCPUs (Intel Xeon).", "Our DFT code, r²SCAN single point with band energies (10 atoms, 4×4×4 k-mesh, bands at 4 k-points): 19 s on 4 vCPUs (Intel Xeon).", "Our DFT code, r²SCAN DFPT Γ-point phonons, permittivity and Born charges with their ground state (10 atoms, 80 k-points, 7×7×7 k-mesh for the density and further k-points of its own for the field's response): 6.0 min on 16 vCPUs (Intel Xeon).", "pydefect, finite-size charge corrections, 17 runs: 2 to 3 s each on 4 vCPUs, summing to 42 s.", "Its runs, timed or not, include those on the perfect crystal, and the semilocal search for the defect's structures."]}}